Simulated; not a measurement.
{"formula": "SrCu2O3", "space_group": "Cmmm", "property": "surface energy and band edges", "of": {"face": "(0 0 1)", "termination": "half a plane of Sr, with Cu2O3 at 1.75 Å beneath it as cut"}, "method": {"name": "r²SCAN on a slab, with HSE06 for the band edges that are marked so", "program": "dft", "known_error": "Magnets with a gap are untested, and on ten faces of other crystals ionisation energies were on average 0.8 eV too low in r²SCAN and 0.4 eV off in HSE06, and up to 1.7 and 1.1 too low."}, "notes": ["The slab was started in the crystal's magnetic order, and no other was tried at the face.", "The moments are sizes, for each element's outermost atoms, however deep those lie. Each is within a sphere whose radius is about 0.4 of its atom's shortest bond, so a change in that bond at the face changes the value by that alone.", "The cut leaves half of one plane on each side, and a face that ends in a whole plane can have very different values.", "The cut breaks 17.7 Sr–O (2.63 Å) bonds per nm², for the two new faces together.", "The slab's atoms weren't shaken in DFT, so any distortion that orders the orbitals at the face may have been missed. In our tests with a U on six faces whose ions have a choice of orbitals, shaking lowered two surface energies, by 12 and 23%.", "The slab is bare and stoichiometric. A learned potential (PET-OMat) chose its cut and starting positions, from which r²SCAN relaxed it, with its middle held. A reconstruction may have been missed.", "The remaining notes are on the crystal's structure and ground state.", "The measured crystal that matches it was made under high pressure, and may be only metastable at normal pressure.", "r²SCAN can choose the wrong magnetic order, or give one to a crystal that really has none."], "caution": "The crystal's structure or ground state is in some doubt; see the notes after the results.", "values": {"surface_energy_J_per_m2": 0.84, "ionisation_energy_eV": 2.01, "electron_affinity_eV": 0.9, "ionisation_energy_hse06_eV": 2.79, "electron_affinity_hse06_eV": -0.39, "gap_at_face_eV": 1.1, "tensile_surface_stress_averaged_over_directions_N_per_m": -0.2, "outer_atoms_move_out_from_slab_middle_A": {"Sr": -0.26}, "moment_within_spheres_of_topmost_atoms_μB": {"Cu": 0.51}, "their_moment_within_spheres_in_the_crystal_μB": {"Cu": 0.51}}, "structure": {"cell": {"a": 3.92, "b": 11.526, "c": 3.504}, "sites": [["Sr", "2a", 0, 0, 0], ["Cu", "4j", 0, 0.3347, 0.5], ["O", "2c", 0.5, 0, 0.5], ["O", "4j", 0, 0.1703, 0.5]], "relaxed_in": "r²SCAN", "starting_structure": "a calculated one from the Materials Project", "slab": {"atoms": 120, "thickness_A": 17.5, "surface_cell": {"a": 7.84, "b": 11.53, "gamma": 90.0}}}, "ground_state": {"method": "r²SCAN", "program": "dft", "energy_above_hull_meV_per_atom": 8, "magnetic_order": "antiferromagnetic"}, "notes_on_the_results": {"notes": ["The remaining notes are on the crystal's structure and ground state.", "The crystal's relaxation began in space group Pmmn with 12 atoms in the primitive cell, and ended within 0.03 Å of the higher symmetry of space group Cmmm.", "Without a U, the gap in r²SCAN of a compound with moments on an open d shell can be several times too narrow."]}, "run_times": {"this_property": ["The learned potential PET-OMat, first guess at the structure, which DFT may not use (24 atoms): 9 s on 4 vCPUs (Intel Xeon).", "The learned potential PET-OMat, screening and relaxations of candidate slabs, 4 runs: from 53 s (at most 96 atoms, 1 face) to 5.7 min (at most 181 atoms, 6 faces) on 16 vCPUs, summing to 12 min.", "r²SCAN relaxation in a fixed cell, 6 runs (spin-polarised, cell with vacuum): from 8.8 min (48 atoms, 8 k-points, 8 steps) to 65 min (120 atoms, 4 k-points, 7 steps) on 16 vCPUs (AMD EPYC), summing to 3.1 h.", "r²SCAN single point, 2 runs (12 k-points, spin-polarised, cell with vacuum): 9.7 min (120 atoms) and 1.8 h (168 atoms) on 32 vCPUs (AMD EPYC).", "r²SCAN single point, 9 runs (spin-polarised): from 21 s (24 atoms, 126 k-points) to 13 min (120 atoms, 6 k-points, cell with vacuum) on 16 vCPUs, summing to 47 min.", "r²SCAN single point (24 atoms, 42 k-points, spin-polarised): 64 s on 4 vCPUs (Intel Xeon).", "r²SCAN single point with band energies (168 atoms, 12 k-points, bands at 14 k-points, spin-polarised, cell with vacuum): 2.1 h on 32 vCPUs (AMD EPYC).", "r²SCAN single point with band energies (24 atoms, 32 k-points, bands at 1 k-point, spin-polarised): 52 s on 4 vCPUs (AMD EPYC).", "r²SCAN single point with band energies, 2 runs (spin-polarised, cell with vacuum): 14 min (120 atoms, 6 k-points, bands at 17 k-points) and 24 min (72 atoms, 18 k-points, bands at 18 k-points) on 16 vCPUs (AMD EPYC).", "HSE06 single point with band energies (24 atoms, 32 k-points, bands at 3 k-points, spin-polarised): 11 min on 16 vCPUs (Intel Xeon).", "HSE06 single point, 2 runs (4 k-points, spin-polarised, cell with vacuum): 94 min (72 atoms) and 8.0 h (120 atoms) on 32 vCPUs (Intel Xeon).", "HSE06 single point, unfinished (48 atoms, 8 k-points, spin-polarised, cell with vacuum): 10 h on 16 vCPUs (AMD EPYC).", "Together these used 675 vCPU-hours.", "These runs were for 3 cuts of its faces together."]}}